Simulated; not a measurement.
{"formula": "CsSnS3", "space_group": "P-1", "property": "effective masses", "method": {"name": "r²SCAN+rVV10 without spin–orbit coupling or phonons, as the bare bands' conductivity masses, averaged over each edge's carriers at 300 K", "program": "The DFT code and BoltzTraP2 26.3.1", "known_error": "We have no test on bands as narrow as its holes', whose masses depend strongly on the functional, and whose real carriers often hop as small polarons, while in our tests the electrons' masses of 12 semiconductors were 8% off HSE06's."}, "notes": ["A carrier's mass is the harmonic mean over directions.", "The distance to the next band is the least at one k-point, among the states within 0.1 eV of the edge.", "Coordinates of k are in the reciprocal axes of the conventional cell.", "The remaining notes are on the crystal's structure and ground state.", "The gap in r²SCAN+rVV10 is typically 20 to 30% too narrow, by our tests."], "structure": {"cell": {"a": 6.794, "b": 7.002, "c": 7.706, "alpha": 94.4, "beta": 115.46, "gamma": 109.41}, "sites": [["Cs", "2i", 0.2342, 0.1845, 0.3703], ["Sn", "2i", 0.2242, 0.5166, 0.9259], ["S", "2i", 0.1695, 0.6109, 0.6066], ["S", "2i", 0.2217, 0.6971, 0.2066], ["S", "2i", 0.3386, 0.2235, 0.9463]], "relaxed_in": "r²SCAN+rVV10", "starting_structure": "a calculated one from the Materials Project"}, "values": {"electron_mass_mₑ": 0.86, "electron_masses_by_direction_mₑ": {"at 20° from c": 0.44, "at 9° from a": 1.1, "at 11° from the normal to the ac plane": 3.2}, "electron_density_of_states_mass_mₑ": 1.1, "effective_density_of_conduction_states_at_300_K_per_cm3": 2.9e+19, "conduction_bottom_at": "zone-boundary point k = (0, 0.5, 0)", "distance_to_the_next_conduction_band_eV": 0.62, "hole_mass_mₑ": 4.1, "hole_masses_by_direction_mₑ": {"at 19° from [111]": 2.2, "at 12° from [01−1]": 5.1, "at 11° from [1−1−1]": 14}, "hole_density_of_states_mass_mₑ": 4.8, "effective_density_of_valence_states_at_300_K_per_cm3": 2.6e+20, "valence_top_at": "zone-boundary point k = (0.5, −0.5, 0)", "distance_to_the_next_valence_band_eV": 0.23}, "ground_state": {"method": "r²SCAN+rVV10", "program": "dft", "energy_above_hull_meV_per_atom": 0, "magnetic_order": "none"}, "run_times": {"this_property": ["r²SCAN+rVV10 single point with band energies, 5 runs (10 atoms, 36 k-points): from 8 s (bands at 92 k-points) to 15 s (bands at 320 k-points) on 16 vCPUs (AMD EPYC), summing to 54 s.", "BoltzTraP2, band interpolation and Boltzmann transport (10 atoms, 5 bands, 608 irreducible k-points): 7 s on 4 vCPUs (AMD EPYC).", "Together these used 15 vCPU-minutes."]}}